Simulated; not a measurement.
{"formula": "Sr4P2Te", "space_group": "Fd-3m", "property": "Bader charges", "method": {"name": "r²SCAN+rVV10, with Bader's analysis of the density", "program": "our DFT code", "known_error": "In our tests on over 100 crystals, our DFT code's and VASP's mean charges of an element differed by 0.01 e in the median, and by about 0.3 e at most, in perchlorates, where our DFT code's match a calculation with all the electrons."}, "notes": ["A Bader charge is not an oxidation state: in a salt it's usually smaller, and in an alloy it also counts how the atoms share the space.", "Our own script averages the atoms' charges, and gives any maximum of the density on a bond between two like atoms of a non-metal or metalloid to those atoms.", "The values leave out spin–orbit coupling.", "The remaining notes are on the crystal's structure and ground state.", "The gap in r²SCAN+rVV10 is typically 20 to 30% too narrow, by our tests."], "structure": {"origin_choice": 2, "cell": {"a": 13.007}, "sites": [["Sr", "32e", 0.2322, 0.2322, 0.2322], ["P", "16c", 0, 0, 0], ["Te", "8b", 0.375, 0.375, 0.375]], "relaxed_in": "r²SCAN+rVV10", "starting_structure": "a calculated one from the Alexandria database"}, "values": {"mean_charges_e": {"Sr": 1.44, "P": -2.11, "Te": -1.54}, "mean_basin_volumes_Å3": {"Sr": 23.8, "P": 51.5, "Te": 77.0}}, "ground_state": {"method": "r²SCAN+rVV10", "program": "our DFT code", "energy_above_hull_meV_per_atom": 77, "magnetic_order": "none"}, "notes_on_the_results": {"notes": ["The remaining notes are on the crystal's structure and ground state.", "The crystal's relaxation began in space group I4_1/amd with 14 atoms in the primitive cell, and ended within 0.03 Å of the higher symmetry of space group Fd-3m."]}, "run_times": {"this_property": ["Our DFT code, r²SCAN+rVV10 single point with Bader charges (14 atoms, 75 k-points): 40 s on 4 vCPUs (AMD EPYC)."]}}